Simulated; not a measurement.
{"material": "Fm-3m NiSi₂(110) on C2/c Cu₆Sn₅(001)", "family": "joints between two conductors", "design": {"substrate": "Cu6Sn5", "film": "NiSi2", "fit": 1}, "method": "One abrupt interface between two stoichiometric slabs in vacuum, at 0 K, with the film strained to the substrate. Indices are on the axes of each space group's standard setting. Each crystal was relaxed beforehand in r²SCAN+rVV10 in VASP. The learned potential PET-MAD ranked its faces and endings, and with D3 chose the arrangement, and but for magnetic metals and some other magnets set the film's thinning and inner displacements and each slab's far face, which DFT holds as they are. r²SCAN+rVV10 in our DFT code (PAW, 480 eV, dipole correction) relaxed up to 6 Å on each side of the interface, and the same atoms of each slab alone, for up to three pairs of endings. The values are those of the pair with the highest work of separation less the cost of its two cuts, which is the potential's less what the bare slabs gain in DFT.", "check_against_measurements": {"summary": "The works were compared with published values for 30 pairs. The 6 pairs of solid elements, whose values rest on estimated surface energies, were 0.27 J/m² off (root mean square), but the 24 of a metal on a carbide, nitride or boride, mostly measured as liquid drops and then raised by 28% (the median by which the solid metals' calculated surface energies exceed their liquids' measured surface tensions), were 1.3 J/m² too high on average, and their differences hardly beat predicting none (1.15 against 1.26 J/m²). The work functions of 41 faces, nearly all of elements, were 0.31 eV off, and 0.11 eV too low on average. Works between other compounds, and the distance, are unchecked. About a fifth of the library was added after this comparison: most of its magnets, ordered alloys and semimetals, every crystal of over 24 atoms, and those with Pr, Nd or a noble gas.", "properties": {"work of separation": {"bar": "missed, with an error in a change of 1.18 J/m², against a bar of 0.45 and 1.44 for predicting no change", "least_change_taken_as_resolved": "1.45 J/m²"}, "contact potential": {"bar": "missed, with an error in a change of 0.41 eV, against a bar of 0.30 and 0.82 for predicting no change", "least_change_taken_as_resolved": "0.45 eV"}}}, "warnings": ["Nothing tests how far the two crystals would react in time, or whether this interface could be grown. Other faces, endings or oxygen contents can give very different values."], "caution": "Some of these results are doubtful; see the notes after them.", "substrate": {"formula": "Cu6Sn5", "space_group": "C2/c", "lattice_lengths_A": [10.944, 7.237, 9.824], "face": "(001)", "cells_in_the_ending": 1, "outer_planes_before_relaxing": "Cu, Sn at 0.3 Å, Cu at 0.9 Å, CuSn at 1.4 Å", "on_the_relaxed_bare_face": "each element's outermost atom lies at a depth of 0.0 Å for Sn and 0.1 Å for Cu", "bare_work_function_eV": 4.49}, "film": {"formula": "NiSi2", "space_group": "Fm-3m", "lattice_lengths_A": [5.375, 5.375, 5.375], "face": "(110)", "cells_in_the_ending": 1, "outer_planes_before_relaxing": "NiSi₂, NiSi₂ at 1.9 Å", "on_the_relaxed_bare_face": "each element's outermost atom lies at a depth of 0.0 Å for Si and 0.1 Å for Ni", "note": "The lattice lengths are the unstrained crystal's, and the bare levels the strained film's.", "bare_work_function_eV": 4.65}, "fit": "2 cells of NiSi₂(110) on 1 of Cu₆Sn₅(001), with [1-12] along [1-10], in 39.6 Å² and 75 atoms; the film is strained by +1.8% and −4.8% in the plane and +1.3% along its normal", "values": {"work_of_separation_J_per_m2": 1.85, "shortest_distance_across_A": 2.33, "contact_potential_eV": 0.16}, "standard_errors": {}, "definitions": {"work_of_separation_J_per_m2": "The energy to part the interface into two relaxed slabs, with the film still strained.", "shortest_distance_across_A": "The shortest distance between an atom of the substrate and one of the film.", "contact_potential_eV": "The film's work function less the substrate's, on the bare faces that join."}, "search": ["the learned potential PET-MAD, with D3's dispersion, relaxed 30 placings of 3 pairs of endings, and has a work of separation of 2.09 J/m² for this one", "Cu₆Sn₅ ends, before relaxing and in one cell of its face, in Cu, Sn at 0.3 Å, Cu at 0.9 Å, CuSn at 1.4 Å", "NiSi₂ ends, before relaxing and in one cell of its face, in NiSi₂, NiSi₂ at 1.9 Å"], "other_endings": ["in the same DFT with Cu₆Sn₅ ending in Cu, CuSn at 0.9 Å, Sn at 1.3 Å, Cu at 2.1 Å, which ranks 0.13 J/m² behind: contact potential +0.22 eV and work of separation 1.76 J/m², with a bare work function of 4.43 eV for Cu₆Sn₅ and Si–Cu nearest across (its joined cell's furthest atom, of Cu, moved 0.58 Å)", "in the same DFT with Cu₆Sn₅ ending in CuSn, Sn at 0.6 Å, Cu at 1.3 Å, Sn at 1.7 Å, which ranks 0.39 J/m² behind: contact potential +0.09 eV and work of separation 1.47 J/m², with a bare work function of 4.55 eV for Cu₆Sn₅ and Si–Cu nearest across (its joined cell's furthest atom, of Sn, moved 0.55 Å)"], "bonding": "shortest distance across 2.33 Å (Si–Cu, the film's atom first); contacts within 1.17 times their covalent radii and 0.7 Å of both atoms' shortest: Si–Cu 15.2 per nm² at 2.33–2.58 Å, Ni–Cu 7.6 per nm² at 2.47–2.62 Å, Si–Sn 2.5 per nm² at 2.68 Å, Ni–Sn 2.5 per nm² at 2.71 Å", "structure": {"cell_A": [[6.56, 0.0, 0.0], [2.568, 6.036, 0.0], [0.0, 0.0, 40.32]], "symbols": "Sn Cu Sn Cu Sn Cu Cu Sn Cu Sn Cu Sn Cu Sn Cu Sn Cu Cu Sn Cu Sn Cu Sn Cu Sn Cu Sn Cu Cu Sn Cu Sn Cu Ni Si Si Ni Si Si Ni Si Si Ni Si Si Ni Si Si Ni Si Si Ni Si Si Ni Si Si Ni Si Si Ni Si Si Ni Si Si Ni Si Si Ni Si Si Ni Si Si", "substrate_atoms": 33, "positions_from_the_learned_potential_A": [[8.15, 3.8, 6.8], [1.85, 1.24, 7.26], [4.8, 4.57, 7.17], [9.02, 5.97, 8.06], [4.26, 1.53, 8.18], [6.96, 4.87, 8.99], [2.18, 0.04, 9.44], [7.23, 2.22, 9.4], [4.99, 3.56, 9.85], [2.64, 4.69, 10.42], [3.13, 2.07, 10.72], [6.18, 5.51, 11.54], [1.22, 0.81, 11.79], [5.41, 2.18, 12.08], [8.47, 5.57, 12.84], [2.38, 2.92, 13.17], [6.57, 4.13, 13.76], [6.83, 1.59, 14.22], [4.28, 5.45, 14.22], [4.6, 2.83, 14.67], [4.74, 0.21, 15.21], [2.55, 1.68, 15.67], [6.84, 3.09, 16.32], [0.6, 0.39, 16.54], [3.57, 3.79, 17.05], [7.77, 5.22, 17.56], [2.92, 0.55, 18.11], [5.78, 3.96, 18.54], [4.1, 5.05, 20.12], [6.11, 1.28, 18.91], [4.02, 2.63, 19.8], [8.2, 3.95, 19.77], [1.81, 1.42, 20.26], [5.36, 5.92, 33.41], [3.05, 2.22, 33.52], [5.1, 3.58, 33.52], [4.08, 2.9, 31.45], [6.25, 2.17, 31.6], [3.9, 0.62, 31.6], [5.36, 5.92, 29.63], [2.96, 2.17, 29.63], [5.19, 3.64, 29.63], [4.08, 2.9, 27.73], [6.26, 2.18, 27.74], [3.9, 0.62, 27.74], [5.36, 5.92, 25.85], [2.97, 2.17, 25.83], [5.19, 3.64, 25.82], [4.09, 2.91, 23.97], [6.26, 2.17, 23.89], [3.87, 0.61, 23.92], [5.31, 5.92, 22.11], [3.1, 2.17, 22.04], [5.15, 3.61, 21.81], [7.35, 2.9, 33.41], [7.61, 5.24, 33.52], [0.54, 0.56, 33.52], [8.64, 5.92, 31.45], [4.25, 5.19, 31.6], [1.9, 3.63, 31.6], [7.36, 2.9, 29.63], [7.52, 5.18, 29.63], [0.63, 0.62, 29.63], [8.64, 5.92, 27.73], [4.26, 5.19, 27.74], [1.9, 3.63, 27.74], [7.36, 2.9, 25.84], [7.52, 5.18, 25.84], [0.62, 0.62, 25.82], [8.62, 5.91, 23.98], [4.24, 5.18, 23.91], [1.9, 3.63, 23.88], [7.36, 2.87, 22.07], [7.48, 5.24, 22.01], [0.47, 0.51, 21.93]], "relaxed_positions_A": [[8.15, 3.8, 6.8], [1.85, 1.24, 7.26], [4.8, 4.57, 7.17], [9.02, 5.97, 8.06], [4.26, 1.53, 8.18], [6.96, 4.87, 8.99], [2.18, 0.04, 9.44], [7.23, 2.22, 9.4], [4.99, 3.56, 9.85], [2.64, 4.69, 10.42], [3.13, 2.07, 10.72], [6.18, 5.51, 11.54], [1.22, 0.81, 11.79], [5.41, 2.18, 12.08], [8.47, 5.57, 12.84], [2.38, 2.92, 13.17], [6.57, 4.13, 13.76], [6.83, 1.59, 14.22], [4.28, 5.45, 14.22], [4.6, 2.83, 14.67], [4.74, 0.21, 15.22], [2.55, 1.69, 15.66], [6.84, 3.09, 16.32], [0.6, 0.39, 16.53], [3.54, 3.8, 17.05], [7.76, 5.22, 17.57], [2.89, 0.55, 18.11], [5.74, 3.96, 18.54], [4.14, 5.03, 20.2], [6.11, 1.29, 18.91], [4.0, 2.62, 19.82], [8.19, 3.97, 19.79], [1.8, 1.41, 20.28], [5.37, 5.92, 33.47], [3.06, 2.22, 33.58], [5.11, 3.58, 33.58], [4.09, 2.9, 31.51], [6.26, 2.16, 31.66], [3.91, 0.61, 31.66], [5.37, 5.92, 29.69], [2.97, 2.16, 29.69], [5.2, 3.64, 29.69], [4.09, 2.9, 27.79], [6.27, 2.17, 27.79], [3.91, 0.61, 27.8], [5.37, 5.92, 25.91], [2.98, 2.17, 25.87], [5.2, 3.63, 25.87], [4.1, 2.9, 24.01], [6.26, 2.16, 23.94], [3.89, 0.61, 23.98], [5.35, 5.91, 22.17], [3.1, 2.15, 22.07], [5.17, 3.58, 21.86], [7.36, 2.9, 33.47], [7.62, 5.23, 33.58], [0.55, 0.56, 33.58], [8.65, 5.92, 31.51], [4.26, 5.18, 31.66], [1.91, 3.63, 31.66], [7.37, 2.9, 29.69], [7.54, 5.18, 29.69], [0.64, 0.62, 29.69], [8.65, 5.92, 27.79], [4.27, 5.19, 27.79], [1.91, 3.63, 27.8], [7.37, 2.9, 25.9], [7.54, 5.17, 25.89], [0.63, 0.61, 25.87], [8.63, 5.9, 24.03], [4.26, 5.18, 23.97], [1.91, 3.61, 23.93], [7.38, 2.85, 22.12], [7.51, 5.22, 22.06], [0.51, 0.5, 22.0]], "largest_force_eV_per_A": 0.021}, "notes_on_the_results": {"warnings": ["The joined cell has rearranged, moving an atom of Cu in Cu₆Sn₅ by 1.3 Å, and another search could end elsewhere."]}, "run_times": ["structure search with the learned potential PET-MAD and D3 (75 atoms): 201 s on 16 vCPUs (AMD EPYC).", "r²SCAN+rVV10 relaxation of a slab in our DFT code, 7 runs (33 to 75 atoms): 62 to 437 s each on 16 vCPUs (Intel Xeon).", "r²SCAN+rVV10 single point of a slab in our DFT code, 7 runs (33 to 75 atoms): 56 to 354 s each on 16 vCPUs (Intel Xeon)."]}